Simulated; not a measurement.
{"formula": "Ca2Cu2SbP", "space_group": "P-6m2", "property": "band gap", "method": {"name": "HSE06, without phonons or spin–orbit coupling, but for the values that name the coupling", "program": "dft", "known_error": "In our tests on 80 compounds of Cu or Ag, HSE06 missed the measured gap by 0.35 eV on average, and was usually too narrow."}, "notes": ["HSE06's band edges were sought on its k-mesh, at points where the ground state's bands lie at or near their edges, and where its own levels pointed to a narrower gap. So a place that symmetry doesn't fix is usually taken from those bands, and is only rough.", "The change that spin–orbit coupling makes to the gap is from HSE06 made self-consistent with it.", "Coordinates of k are in the reciprocal axes of the conventional cell."], "caution": "Some of these results are doubtful; see the notes after them.", "values": {"band_gap_eV": 0.18, "gap_type": "indirect", "valence_top_at": "Γ", "conduction_bottom_at": "near k = (0.5, 0, 0.35)", "least_direct_gap_eV": 0.67, "least_direct_gap_at": "Γ", "band_gap_with_spin_orbit_eV": 0.0}, "structure": {"cell": {"a": 4.243, "c": 8.061}, "sites": [["Ca", "2g", 0, 0, 0.2357], ["Cu", "1c", "1/3", "2/3", 0], ["Cu", "1f", "2/3", "1/3", 0.5], ["Sb", "1d", "1/3", "2/3", 0.5], ["P", "1e", "2/3", "1/3", 0]], "relaxed_in": "r²SCAN", "starting_structure": "a calculated one from the Open Quantum Materials Database"}, "ground_state": {"method": "r²SCAN", "program": "dft", "energy_above_hull_meV_per_atom": 64, "band_gap_eV": 0.0, "band_gap_with_spin_orbit_eV": 0.0, "magnetic_order": "none"}, "notes_on_the_results": {"notes": ["With the coupling, any gap is under 0.05 eV.", "The remaining notes are on the crystal's structure and ground state.", "The ground state's bands, in r²SCAN, touch or overlap only slightly, and that functional can close a real gap."]}, "run_times": {"this_property": ["HSE06 single point with band energies, 2 runs (6 atoms, 196 k-points): 27 s (bands at 3 k-points) and 30 s (bands at 4 k-points) on 16 vCPUs (AMD EPYC).", "HSE06+SOC single point with band energies (6 atoms, 196 k-points, bands at 1 k-point): 2.2 min on 16 vCPUs (AMD EPYC).", "Together these used 50 vCPU-minutes."]}}